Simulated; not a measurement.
{"formula": "As2O3", "space_group": "P2_1/c", "property": "relaxed structure and ground state", "method": {"name": "r²SCAN", "program": "VASP 6.6.1", "in_general": "The crystal is relaxed with density functional theory in VASP, a plane-wave PAW code, using r²SCAN, a meta-GGA functional, with spin. DFT starts from a learned potential's guess (PET-MAD or PET-OMat) where that lies near the starting structure, and from the starting structure too where the guess goes far. A few collinear magnetic orders are tried wherever a moment survives, and the relaxation keeps the starting symmetry unless such an order lowers it. All this is at 0 K, for perfectly ordered crystals, without zero-point energy, spin–orbit coupling, a Hubbard U or long-range dispersion forces. VASP gives the energies, forces and stresses, and our own optimiser moves the atoms and the cell, with the stress corrected for the finite cutoff."}, "values": {"volume_Å3_per_atom": 16.29, "density_g_per_cm3": 4.03, "formation_energy_eV_per_atom": -1.258, "cohesive_energy_eV_per_atom": 4.08, "band_gap_eV": 4.33, "least_direct_gap_eV": 4.49, "magnetic_order": "none"}, "structure": {"cell": {"a": 4.579, "b": 13.158, "c": 6.827, "beta": 127.62}, "sites": [["As", "4e", 0.1497, 0.1511, 0.1443], ["As", "4e", 0.2883, 0.1024, 0.7469], ["O", "4e", -0.0065, 0.6047, 0.6526], ["O", "4e", 0.143, 0.217, 0.5714], ["O", "4e", 0.3134, 0.6434, 0.4533]], "relaxed_in": "r²SCAN", "starting_structure": "a measured one from the Crystallography Open Database", "before_relaxation": {"space_group": "P2_1/c", "cell": {"a": 4.53, "b": 12.99, "c": 6.698, "beta": 128.56}, "sites": [["As", "4e", 0.1459, 0.1496, 0.1416], ["As", "4e", 0.2846, 0.1017, 0.7423], ["O", "4e", 0.01, 0.6025, 0.6613], ["O", "4e", 0.1271, 0.219, 0.5647], ["O", "4e", 0.3156, 0.6381, 0.4608]]}}, "measured": ["Measured at an unlisted temperature: a = 4.530 Å, b = 12.990 Å, c = 6.698 Å and β = 128.56° (Pertlik, Monatshefte für Chemie - Chemical Monthly, 1978; COD 9009693). The relaxed volume is 5.7% larger. In the measured cell, the relaxed fractional coordinates put every atom within 0.09 Å of its measured place."], "notes_on_the_results": {"notes": ["Relaxed As₂O₃: space group P2_1/c, 20 atoms in the primitive cell, 16.29 Å³ per atom, 4.03 g/cm³", "Neighbours: As1 has 3 O (2 at 1.80 and 1 at 1.81 Å) [AsO₃ trigonal pyramid]. As2 has 3 O (1 at 1.78, 1 at 1.79 and 1 at 1.80 Å) [AsO₃ trigonal pyramid]. O1 has 2 As at 1.79 and 1.81 Å (125° apart). O2 has 2 As at 1.78 and 1.80 Å (134° apart). O3 has 2 As at 1.80 Å (126° apart).", "The strongest bonds, judged by their lengths, form layers, and the shortest contact between those is As–O at 3.45 Å.", "Formation energy: −1.258 eV per atom, from black As (space group Cmce, not its usual form) and O₂ molecules.", "Cohesive energy: 4.08 eV per atom, from free atoms. The elements' own are As 2.86, O 2.81.", "Magnetism: no moments survive from a start with parallel spins.", "Band gap (r²SCAN): 4.33 eV, indirect, from a point near k = (0.07, 0, 0.04) to a point near k = (0.34, 0, −0.6). The least direct gap is 4.49 eV, at a point near k = (0.31, 0, −0.58). Here k is in the reciprocal axes of the conventional cell."]}, "run_times": {"this_calculation": ["VASP, r²SCAN single point (20 atoms, 16 k-points, spin-polarised, light settings): 9.5 min on 4 vCPUs (AMD EPYC).", "The learned potential PET-OMat, finite-difference Hessian to precondition DFT's relaxation, 2 runs (20 atoms): 10 to 13 s each on 4 vCPUs (AMD EPYC).", "VASP, r²SCAN relaxation, 2 runs (20 atoms): 13 min (16 k-points, 6 steps) and 24 min (72 k-points, 7 steps) on 16 vCPUs (AMD EPYC).", "VASP, r²SCAN single point with band energies (20 atoms, 30 k-points, bands at 131 k-points): 12 min on 16 vCPUs (AMD EPYC).", "Together these used 14 vCPU-hours."]}}